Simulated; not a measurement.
{"formula": "MnCr2SbO8", "space_group": "Cmmm", "property": "magnetic moments under pressure", "method": {"name": "r²SCAN+U (U = 1.7 eV on Mn and 1 eV on Cr), from cells of slightly less and more volume with the shape and atoms relaxed, at 0 K", "program": "dft", "known_error": "In our tests of r²SCAN on three strongly magnetic metals, the net moment's fall with pressure was within 12% of the measured one in two of them, but three times too small in YFe₂, and in 29 crystals whose d ln m/d ln V was 1 or more, another meta-GGA found no magnetic order in half, and typically differed by a factor of two in the rest."}, "notes": ["The values leave out spin–orbit coupling.", "The remaining notes are on the crystal's structure and ground state.", "r²SCAN+U can choose the wrong magnetic order, or give one to a crystal that really has none."], "caution": "The crystal's structure or ground state is in some doubt; see the notes after the results.", "values": {"log_moment_slope_with_log_volume": 0.57, "hydrostatic_bulk_modulus_GPa": 228}, "structure": {"cell": {"a": 6.327, "b": 6.399, "c": 5.967}, "sites": [["Mn", "2a", 0, 0, 0], ["Cr", "4l", 0, 0.5, 0.2414], ["Sb", "2d", 0, 0, 0.5], ["O", "4g", 0.3016, 0, 0], ["O", "4h", 0.3088, 0, 0.5], ["O", "8n", 0, 0.1946, 0.2406]], "relaxed_in": "r²SCAN+U (U = 1.7 eV on Mn and 1 eV on Cr)", "starting_structure": "a calculated one from the Alexandria database"}, "ground_state": {"method": "r²SCAN+U", "program": "dft", "energy_above_hull_meV_per_atom": 19, "magnetic_order": "ferrimagnetic", "kind_of_order_is_decided_in_this_method": false}, "notes_on_the_results": {"notes": ["With 2% less and more volume (steps of 0.02 in ln V), and the shape and atoms relaxed, in the same magnetic order, the pressure changes by +4.79 and −4.33 GPa, which is a bulk modulus of 228 GPa. Each 1% of volume changes a by 0.35%, b by 0.42% and c by 0.23%.", "The integral of the spin density's size, which is 0.73 μB per atom, changes by −1.12% when squeezed and by +1.15% when stretched, so d ln m/d ln V is 0.57. The net moment doesn't change.", "The remaining notes are on the crystal's structure and ground state.", "The magnetic order is undecided, since the lowest states are too close to rank with confidence.", "The ground state's Fermi level lies about 0.7 eV below a gap of about 0.4 eV, with 1 hole between them for every 12 atoms.", "The crystal comes out as a metal with its U, which suits insulators: a U favours moments, and an order of charges or orbitals that would open a gap can be missed."]}, "run_times": {"this_property": ["r²SCAN+U relaxation in a fixed cell, 6 runs (12 atoms, 720 k-points, spin-polarised): from 21 s (1 step) to 59 s (4 steps) on 16 vCPUs (Intel Xeon), summing to 4.0 min."]}}